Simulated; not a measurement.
{"formula": "Na2Ca3I8", "space_group": "C2/m", "property": "band gap", "method": {"name": "HSE06, without phonons or spin–orbit coupling, but for the values that name the coupling", "program": "dft"}, "notes": ["The change that spin–orbit coupling makes to the gap is from HSE06 made self-consistent with it.", "Coordinates of k are in the reciprocal axes of the conventional cell."], "caution": "The crystal's structure or ground state is in some doubt; see the notes after the results.", "structure": {"cell": {"a": 14.514, "b": 9.037, "c": 7.749, "beta": 91.28}, "sites": [["Na", "4i", 0.274, 0, 0.9816], ["Ca", "2a", 0, 0, 0], ["Ca", "4h", 0, 0.2548, 0.5], ["I", "4i", 0.1226, 0, 0.3357], ["I", "4i", 0.3758, 0, 0.64], ["I", "8j", 0.1256, 0.2373, 0.8347]], "relaxed_in": "r²SCAN+rVV10", "starting_structure": "a calculated one from the Alexandria database"}, "values": {"band_gap_eV": 4.87, "gap_type": "indirect, but nearly direct", "valence_top_at": "Γ", "conduction_bottom_at": "zone-boundary point k = (1, 0, −0.5)", "least_direct_gap_eV": 4.89, "least_direct_gap_at": "Γ", "band_gap_with_spin_orbit_eV": 4.54, "least_direct_gap_with_spin_orbit_eV": 4.56}, "ground_state": {"method": "r²SCAN+rVV10", "program": "dft", "energy_above_hull_meV_per_atom": 27, "band_gap_eV": 4.25, "band_gap_with_spin_orbit_eV": 3.94, "magnetic_order": "none"}, "notes_on_the_results": {"notes": ["The remaining notes are on the crystal's structure and ground state.", "The crystal's relaxation moved far from the starting structure."], "on_the_method": {"known_error": "In our tests on ten ionic halides to which it gave 4 to 6 eV, HSE06 was 1.1 to 2.6 eV narrower than the measured band gap."}}, "run_times": {"this_property": ["HSE06 single point with band energies, 2 runs (13 atoms): 42 s (12 k-points, bands at 5 k-points) and 59 s (9 k-points, bands at 2 k-points) on 16 vCPUs (Intel Xeon).", "HSE06+SOC single point with band energies (13 atoms, 9 k-points, bands at 2 k-points): 2.7 min on 32 vCPUs (Intel Xeon).", "Together these used 1.9 vCPU-hours."]}}